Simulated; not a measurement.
{"formula": "Gd3Pd6Sb5", "space_group": "Pmmn", "property": "Mössbauer parameters", "of": {"nucleus": "155Gd"}, "method": {"name": "r²SCAN", "program": "dft", "known_error": "In our tests its isomer shifts missed 17 measured ones by 0.02 mm/s on average, of a range of 0.7."}, "notes": ["The parameters are for atoms at rest. Velocities are for the γ ray of 86.5 keV. The coupling is eQVzz, for the ground level's tabulated quadrupole moment Q of +1270 mb (Stone, IAEA, INDC(NDS)-0833, 2021). A site's number counts its element's sites in the structure's order.", "The isomer shift is against a source in SmPd₃, from the density at the nucleus by a straight line that is fitted to the measured shifts of 17 sites. Thirteen of those sites are in closely related silicides, and none is in an oxide. In our tests on three metals, Vzz was 0.4 to 1.6 times the measured one.", "Spin–orbit coupling is left out, which can move the gradients at and beside Gd and Sb. In our tests it moved some heavy elements' by next to nothing, and Bi's in Bi₂Se₃ by over half.", "The gradients are those of the magnetic state, whose order, uneven filling of the orbitals or slight distortion can give a site a gradient or an asymmetry that the structure's symmetry forbids.", "The remaining notes are on the crystal's structure and ground state.", "r²SCAN can choose the wrong magnetic order in a metal."], "caution": "The crystal's structure or ground state is in some doubt; see the notes after the results.", "values": {"sites": {"Gd1": {"isomer_shift_mm_per_s": 0.7, "quadrupole_coupling_mm_per_s": 1.15, "Vzz_1e21_V_per_m2": 2.61, "asymmetry": 0.07, "Vzz_axis": "along a"}, "Gd2": {"isomer_shift_mm_per_s": 0.64, "quadrupole_coupling_mm_per_s": -0.75, "Vzz_1e21_V_per_m2": -1.7, "asymmetry": 0.74, "Vzz_axis": "along a"}}, "mean_isomer_shift_mm_per_s": 0.66}, "structure": {"origin_choice": 2, "cell": {"a": 4.399, "b": 13.285, "c": 10.15}, "sites": [["Gd", "2a", 0.25, 0.25, 0.2453], ["Gd", "4e", 0.25, 0.5738, 0.2451], ["Pd", "2b", 0.25, 0.75, 0.0205], ["Pd", "2b", 0.25, 0.75, 0.4684], ["Pd", "4e", 0.25, 0.089, 0.9894], ["Pd", "4e", 0.25, 0.5693, 0.6074], ["Sb", "2a", 0.25, 0.25, 0.825], ["Sb", "4e", 0.25, 0.1228, 0.5243], ["Sb", "4e", 0.25, 0.5886, 0.8614]], "relaxed_in": "r²SCAN", "starting_structure": "a calculated one from the Open Quantum Materials Database"}, "ground_state": {"method": "r²SCAN", "program": "dft", "energy_above_hull_meV_per_atom": 37, "magnetic_order": "ferrimagnetic", "kind_of_order_is_decided_in_this_method": false}, "notes_on_the_results": {"notes": ["No hyperfine field is given, since in our tests at Eu and Gd its contact part was 3 to 8 times the whole measured field.", "The remaining notes are on the crystal's structure and ground state.", "The magnetic order is undecided, since the lowest states are too close to rank with confidence."]}, "run_times": {"this_property": ["r²SCAN single point with electric field gradients, 2 runs (28 atoms, spin-polarised): 8.2 min (84 k-points) and 16 min (168 k-points) on 16 vCPUs (Intel Xeon)."]}}